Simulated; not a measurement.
{"formula": "Zn0.25Mn0.75S", "space_group": "F-43m", "property": "random alloy", "of": {"alloy": "Zn1-xMnxS", "x": 0.75}, "method": {"name": "r²SCAN on a special quasirandom cell of 64 atoms, at 0 K and without the entropy of mixing; the gap is HSE06's without spin–orbit coupling, from that cell's highest filled level to its lowest empty one", "program": "The DFT code, and icet 4.0 for the arrangement", "known_error": "In our tests on eight chalcogenides of divalent manganese, HSE06 missed the measured gap by 0.3 eV on average, and was about 1 eV too narrow in the one oxide."}, "notes": ["The gap is that of one small arrangement, whose outermost levels may lie on a few atoms, so it can differ in a larger cell.", "The cell's spins were started in the antiferromagnetic order that was found for MnS. No other start was tried, so a lower state may exist, and a real alloy's spins may be disordered. The mixing energy is taken from each end member's own lowest state, which for ZnS has no moments.", "Without a U, r²SCAN's gap in a compound with moments on an open d shell can be several times too narrow, or missing.", "r²SCAN can choose the wrong magnetic order for an end member, or give one to a crystal that really has none.", "The distances are means over each shared site's 4 nearest atoms.", "Our list of phases has no other structure of this formula, so none was compared."], "structure": {"cell": {"a": 5.508}, "sites": [[{"Zn": 0.25, "Mn": 0.75}, "4a", 0, 0, 0], ["S", "4c", 0.25, 0.25, 0.25]], "relaxed_in": "r²SCAN", "starting_structure": "one between the relaxed ZnS and MnS, both begun in the structure of ZnS, which is a measured one from the Crystallography Open Database"}, "values": {"band_gap_eV": 3.43, "mixing_energy_meV_per_atom": 9.7, "interaction_parameter_eV_per_shared_site": 0.103, "formation_energy_eV_per_atom": -1.076, "net_spin_moment_μB_per_atom": 0.0, "mean_sizes_of_spin_moments_in_atomic_spheres_μB": {"Mn": 4.12}, "density_g_per_cm3": 3.56, "volume_Å3_per_atom": 20.89, "volume_above_vegards_law_percent": 0.3, "mean_nearest_neighbour_distances_Å": {"Zn–S": 2.34, "Mn–S": 2.4}}, "ground_state": {"method": "r²SCAN", "program": "dft", "energy_above_hull_meV_per_atom": 10}, "notes_on_the_results": {"notes": ["The search for the arrangement kept half of the Mn atoms on the sites of each direction of spin, as a random alloy has them on average.", "The structure is the supercell's average, in ZnS's symmetry, and the atoms lie up to 0.08 Å from its sites. A learned potential took the relaxation's first steps, and DFT finished it.", "The formation energy is relative to antiferromagnetic δ-Mn (lower in r²SCAN than its usual form), hcp Zn and orthorhombic S₈.", "The MnS on the hull lies 45 meV per atom below its usual form, which is in space group Fm-3m (COD 9008675)."]}, "run_times": {"this_property": ["r²SCAN single point, 15 runs: from 5 s (2 atoms, 6×6×6 k-mesh, spin-polarised) to 19 s (8 atoms, 256 k-points, spin-polarised) on 4 vCPUs (Intel Xeon), summing to 2.5 min.", "r²SCAN single point (64 atoms, 36 k-points, spin-polarised): 7.5 min on 16 vCPUs (Intel Xeon).", "r²SCAN relaxation, 4 runs: from 4 s (2 atoms, 6×6×6 k-mesh, 4 steps) to 18 s (8 atoms, 75 k-points, spin-polarised, 5 steps) on 4 vCPUs (Intel Xeon), summing to 40 s.", "r²SCAN relaxation (64 atoms, 8 k-points, spin-polarised, 4 steps): 9.6 min on 16 vCPUs (Intel Xeon).", "r²SCAN single point with band energies, 3 runs: from 4 s (2 atoms, 6×6×6 k-mesh, bands at 2 k-points) to 17 s (8 atoms, 256 k-points, bands at 11 k-points, spin-polarised) on 4 vCPUs (Intel Xeon), summing to 26 s.", "r²SCAN single point with band energies, 3 runs (spin-polarised): from 13 s (8 atoms, 256 k-points, bands at 62 k-points) to 14 min (64 atoms, 36 k-points, bands at 45 k-points) on 16 vCPUs (Intel Xeon), summing to 24 min.", "The learned potential PET-OMat, first guess at the structure, which DFT may not use (2 atoms): 8 s on 4 vCPUs (AMD EPYC).", "The learned potential PET-OMat, relaxations of the shaken end members, with the choice of their supercell (64 atoms): 21 s on 4 vCPUs (AMD EPYC).", "icet and the learned potential PET-OMat, search for a special quasirandom structure, and its relaxation to start DFT from, 2 runs (64 atoms): 16 to 30 s each on 4 vCPUs.", "HSE06 single point with band energies (64 atoms, 4 k-points, bands at 2 k-points, spin-polarised): 7.1 min on 32 vCPUs (Intel Xeon).", "Together these used 15 vCPU-hours.", "Its runs, timed or not, include those on its pure end members."]}}